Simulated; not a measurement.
{"formula": "AgCd2InS4", "space_group": "I-42m", "property": "a calculation that gave no result", "of": {"calculation": "the electrons' response", "settings": {"functional": "hse06"}}, "method": {"name": "the electrons' response in HSE06, for the crystal as relaxed in r²SCAN+rVV10", "program": "dft"}, "notes": ["The remaining notes are on the crystal's structure and ground state.", "r²SCAN+rVV10 puts Cu's and Ag's filled d levels too high, so such a compound's gap is typically 0.6 to 1.1 eV too narrow, and can close."], "structure": {"cell": {"a": 5.868, "c": 11.449}, "sites": [["Ag", "2a", 0, 0, 0], ["Cd", "4d", 0, 0.5, 0.25], ["In", "2b", 0, 0, 0.5], ["S", "8i", 0.2444, 0.2444, 0.377]], "relaxed_in": "r²SCAN+rVV10", "starting_structure": "a calculated one from the Alexandria database"}, "ground_state": {"method": "r²SCAN+rVV10", "program": "dft", "energy_above_hull_meV_per_atom": 5, "magnetic_order": "none"}, "notes_on_the_results": {"notes": ["It was stopped before it finished."]}, "run_times": {"this_calculation": ["HSE06 single point (8 atoms, 36 k-points): 27 s on 16 vCPUs (AMD EPYC).", "HSE06 DFPT permittivity and Born charges with their ground state (8 atoms, 36 k-points): 17 min on 16 vCPUs (Intel Xeon).", "HSE06 DFPT permittivity and Born charges with their ground state, unfinished (8 atoms, 147 k-points): 5.0 h on 16 vCPUs (AMD EPYC).", "Together these used 85 vCPU-hours."]}}